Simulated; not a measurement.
{"formula": "Zn3SeS2", "space_group": "Cc", "property": "electronic permittivity and Born charges", "method": {"name": "HSE06 perturbation theory, with the ions held, on the structure from r²SCAN", "program": "dft", "known_error": "In our tests of HSE06 on 19 crystals without moments, the electronic permittivity was typically 2% from the measured one, and at worst 35% too low."}, "notes": ["Those differ slightly, which adds to the error of any difference between the runs, and can by itself fail a check.", "The indices and the reflectance, at normal incidence, hold well below the gap and above the vibrations, and the polarisability is by Clausius and Mossotti's relation. A single permittivity is a mean over directions, and the single index and the reflectance follow from the mean electronic permittivity. The principal indices are listed lowest first, and the birefringence is their spread.", "Tensors have x along a and y in the plane of a and b, and a Born tensor is that of the atom at its site's listed position, with a row for each direction of the field. An element's sites are numbered in the structure's order.", "The structure's stability wasn't tested in HSE06.", "The remaining notes are on the crystal's structure and ground state.", "The gap in r²SCAN is typically 20 to 30% too narrow, by our tests."], "caution": "Some of these results are doubtful; see the notes after them.", "structure": {"cell": {"a": 6.712, "b": 11.63, "c": 6.71, "beta": 109.46}, "sites": [["Zn", "4a", 0, 0.0828, 0], ["Zn", "4a", 0.0152, 0.2437, 0.5009], ["Zn", "4a", 0.0183, 0.4102, 0.0132], ["Se", "4a", 0.386, 0.0848, 0.1288], ["S", "4a", 0.3857, 0.2524, 0.6301], ["S", "4a", 0.3865, 0.417, 0.1297]], "relaxed_in": "r²SCAN", "starting_structure": "a calculated one from the Alexandria database"}, "values": {"electronic_permittivity": 5.44, "refractive_index": 2.33, "principal_refractive_indices": [2.331, 2.332, 2.333], "birefringence": 0.002, "reflectance_below_the_gap": 0.16, "electronic_polarisability_Å3_per_formula_unit": 17.6, "electronic_permittivity_tensor": [[5.44, 0, 0], [0, 5.44, 0], [0, 0, 5.44]], "born_charges_e": [{"site": "Zn1", "mean": 2.03, "tensor": [[2.07, 0.01, 0.02], [-0.01, 2.01, -0.01], [0.01, 0, 2.02]]}, {"site": "Zn2", "mean": 2.04, "tensor": [[2.03, -0.01, 0], [-0.04, 2.06, 0], [0, 0.04, 2.03]]}, {"site": "Zn3", "mean": 2.0, "tensor": [[1.98, -0.02, -0.01], [-0.03, 2.01, 0], [0, 0.02, 2.02]]}, {"site": "Se", "mean": -1.86, "tensor": [[-1.84, -0.01, -0.01], [-0.01, -1.87, 0.02], [-0.01, -0.02, -1.87]]}, {"site": "S1", "mean": -2.11, "tensor": [[-2.1, -0.04, 0], [0.01, -2.13, 0.03], [0, -0.03, -2.1]]}, {"site": "S2", "mean": -2.11, "tensor": [[-2.14, -0.03, 0], [0.02, -2.09, 0], [0, -0.01, -2.1]]}]}, "ground_state": {"method": "r²SCAN", "program": "dft", "energy_above_hull_meV_per_atom": 6, "magnetic_order": "none"}, "notes_on_the_results": {"notes": ["The field's k-mesh was a little too coarse. So HSE06's response is corrected by two thirds of the change that r²SCAN shows from that mesh to a converged one, since HSE06's electronic permittivity changed by about that share in our tests. Uncorrected, the mean electronic permittivity is 5.33."]}, "run_times": {"this_property": ["HSE06 single point (12 atoms, 3×3×3 k-mesh): 19 s on 16 vCPUs (AMD EPYC).", "HSE06 DFPT permittivity and Born charges with their ground state (12 atoms, 3×3×3 k-mesh): 10 min on 16 vCPUs (AMD EPYC).", "r²SCAN DFPT permittivity and Born charges with their ground state (12 atoms, 3×3×3 k-mesh): 51 s on 16 vCPUs (AMD EPYC).", "r²SCAN DFPT permittivity and Born charges with their ground state (12 atoms, 4×4×4 k-mesh, further k-points of its own for the field's response): 42 s on 16 vCPUs (AMD EPYC).", "Together these used 3.3 vCPU-hours."]}}